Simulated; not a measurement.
{"formula": "BiTa7O19", "space_group": "P-6c2", "property": "point defect", "of": {"defect": "O vacancy", "site": ["O", "4h", "1/3", "2/3", 0.1669]}, "method": {"name": "DD-RSH-CAM supercell at one k-point, with the atoms held where r²SCAN left them after a search in PBEsol, and corrected for its size", "program": "VASP 6.6.1, with our DFT code for the band gap and the permittivities, and pydefect 0.10.1 for the correction", "known_error": "Seven anion vacancies' levels were 0.2 eV from measured ones on average."}, "notes": ["Charges from +2 to 0 were calculated, in a supercell of 162 atoms whose images lie 10.8 Å apart. There, at one mean-value k-point, away from Γ, VASP relaxed eight defect structures with PBEsol, and then, with r²SCAN, the best at each charge that the defect held. A relaxation stops, often at its first step in the second functional, once it is predicted to gain under 4 meV more in the first or 8 meV in the second, and that gain is counted. One that runs out of steps may have up to 50 meV left. The size correction (after Kumagai and Oba) uses a static permittivity of 40 to 75 by axis. Of three sites it is on the one that is lowest at a charge of +2, by 0.28 and 0.33 eV in PBEsol. Its other charges were started only there, and on another site its levels may differ. Of the five sites that O has, only three were calculated.", "The remaining notes are on the crystal's structure and ground state.", "With spin–orbit coupling a gap in r²SCAN is usually too narrow, so it needn't be nearer the real one than the gap without."], "caution": "Some of these results are doubtful; see the notes after them.", "values": {"host_band_gap_eV": 5.24, "stable_charges": [2, 1, 0], "further_charges_may_be_stable": true, "transition_levels": [{"charges": "+2/+1", "above_valence_band_eV": 3.82, "below_conduction_band_eV": 1.42}, {"charges": "+1/0", "above_valence_band_eV": 4.01, "below_conduction_band_eV": 1.23}]}, "structure": {"cell": {"a": 6.226, "c": 20.055}, "sites": [["Bi", "2a", 0, 0, 0], ["Ta", "2c", "1/3", "2/3", 0], ["Ta", "12l", 0.0266, 0.3341, 0.1564], ["O", "4g", 0, 0, 0.134], ["O", "4h", "1/3", "2/3", 0.1669], ["O", "6k", 0.0437, 0.2922, 0.25], ["O", "12l", 0.0991, 0.3832, 0.0571], ["O", "12l", 0.4209, 0.0875, 0.6537]], "relaxed_in": "r²SCAN", "starting_structure": "a measured one from the Crystallography Open Database"}, "ground_state": {"method": "r²SCAN", "program": "our DFT code", "energy_above_hull_meV_per_atom": 0, "magnetic_order": "none"}, "notes_on_the_results": {"notes": ["VASP then ran DD-RSH-CAM on three of the defect's structures and on the perfect cell, with the atoms held. Those are the states that were stable in r²SCAN or might become so, and the hybrid hasn't tested any other charge. The valence-band top is the perfect cell's highest level, moved by r²SCAN's step from its k-point to the true top, and the gap of 5.2 eV is DD-RSH-CAM's by our DFT code. These values leave out spin–orbit coupling, which narrows the ground state's gap by 0.31 eV. DD-RSH-CAM's share of exact exchange falls from 100% at short range to 18% at long range, which is the inverse of the crystal's electronic permittivity, and is half way between at 0.4 Å. Where a band edge is made of d levels whose shell isn't full, DD-RSH-CAM's gap can be far too wide: by 1 to 3 eV in the monoxides from MnO to NiO (Liu et al., 2020, J. Phys.: Condens. Matter 32, 015502). In our tests it is 0.7 eV too wide in TiO₂, whose shell is empty, and in LiCoO₂, whose cobalt has no moment, it is 6.5 eV where HSE06 gives 4.2.", "As the Fermi level rises through the gap, the defect's charge goes from +2 to +1, then 0. (+2/+1) lies 3.82 eV above the valence-band top and 1.42 eV below the conduction-band bottom. (+1/0) lies 4.01 eV above the valence-band top and 1.23 eV below the conduction-band bottom. No negative state was found to be stable in the gap.", "Counting from the valence-band top, the study from r²SCAN's energies, in HSE06's gap of 4.4 eV, has (+2/+1) at 3.13 eV; (+1/0) at 3.22 eV. That puts (+2/+1) 1.29 eV and (+1/0) 1.20 eV below HSE06's conduction-band bottom.", "At a charge of +2, its 3 nearest Ta (at first 2.01 Å away) move about 0.1 Å outwards, and its 3 nearest O (at first 2.41 Å away) move about 0.35 Å inwards. At a charge of +1, with one unpaired electron and 83% of the atoms' spin on three Ta, its 3 nearest Ta (at first 2.01 Å away) move by under 0.05 Å on average, and its 3 nearest O (at first 2.41 Å away) move about 0.25 Å inwards. At a charge of 0, its 3 nearest Ta (at first 2.01 Å away) move about 0.1 Å inwards, and its 3 nearest O (at first 2.41 Å away) move about 0.2 Å inwards.", "No run was made at a negative charge, since the search stops where PBEsol shows no level of the defect's own for more electrons, so such a state isn't ruled out.", "The charge +1 is stable by only 0.09 eV, which is within this method's error, so it may not be stable at all.", "The remaining notes are on the crystal's structure and ground state.", "The ground state's band edges weren't searched for again with spin–orbit coupling, so its gap with that may be too wide.", "Without spin–orbit coupling, a wide gap in r²SCAN of an oxide of Bi is typically within about 10% of the measured edge of absorption."]}, "run_times": {"this_property": ["Our DFT code, r²SCAN DFPT permittivity and Born charges with their ground state (54 atoms, 32 k-points, further k-points of its own for the field's response): 81 s on 16 vCPUs (AMD EPYC).", "Our DFT code, RPA@r²SCAN dielectric matrix at one q-point with its ground state (54 atoms, 4 k-points, 2,809 empty bands, 100 eV screening cutoff): 5.5 min on 16 vCPUs (AMD EPYC).", "Our DFT code, DD-RSH-CAM single point (54 atoms, 9 k-points): 3.9 min on 16 vCPUs (AMD EPYC).", "Our DFT code, DD-RSH-CAM's screened stand-in single point with band energies (54 atoms, 9 k-points, bands at 1 k-point): 4.1 min on 16 vCPUs (AMD EPYC).", "Our DFT code, r²SCAN single point (54 atoms, 32 k-points): 49 s on 4 vCPUs (AMD EPYC).", "Our DFT code, HSE06 single point with band energies (54 atoms, 9 k-points, bands at 1 k-point): 3.2 min on 16 vCPUs (AMD EPYC).", "Our DFT code, r²SCAN single point with band energies (54 atoms, 50 k-points, bands at 4 k-points): 45 s on 4 vCPUs (Intel Xeon 6975P-C).", "Our DFT code, r²SCAN DFPT Γ-point phonons, permittivity and Born charges with their ground state (54 atoms, 32 k-points, further k-points of its own for the field's response): 8.1 min on 16 vCPUs (AMD EPYC).", "pydefect, finite-size charge corrections, 10 runs: 2 to 5 s each on 4 vCPUs, summing to 31 s.", "Its runs, timed or not, include those on the perfect crystal, and the semilocal search for the defect's structures."]}}